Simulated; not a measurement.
{"formula": "Cs2AgVBr6", "space_group": "Fm-3m", "property": "Bader charges", "method": {"name": "r²SCAN+U+rVV10 (U = 1 eV on V), with Bader's analysis of the density", "program": "our DFT code", "known_error": "In our tests on over 100 crystals, our DFT code's and VASP's mean charges of an element differed by 0.01 e in the median, and by about 0.3 e at most, in perchlorates, where our DFT code's match a calculation with all the electrons."}, "notes": ["A Bader charge is not an oxidation state: in a salt it's usually smaller, and in an alloy it also counts how the atoms share the space.", "Our own script averages the atoms' charges, and gives any maximum of the density on a bond between two like atoms of a non-metal or metalloid to those atoms.", "The remaining notes are on the crystal's structure and ground state.", "In our tests on five chlorides and bromides, the gap in r²SCAN with a U was up to 1.5 eV too narrow.", "r²SCAN+U+rVV10 can choose the wrong magnetic order, or give one to a crystal that really has none."], "structure": {"cell": {"a": 10.742}, "sites": [["Cs", "8c", 0.25, 0.25, 0.25], ["Ag", "4a", 0, 0, 0], ["V", "4b", 0.5, 0.5, 0.5], ["Br", "24e", 0.2616, 0, 0]], "relaxed_in": "r²SCAN+U+rVV10 (U = 1 eV on V)", "starting_structure": "a calculated one from the Open Quantum Materials Database"}, "values": {"mean_charges_e": {"Cs": 0.86, "Ag": 0.59, "V": 1.63, "Br": -0.65}, "mean_basin_volumes_Å3": {"Cs": 36.9, "Ag": 19.0, "V": 10.4, "Br": 34.5}}, "ground_state": {"method": "r²SCAN+U+rVV10", "program": "our DFT code", "energy_above_hull_meV_per_atom": 5, "magnetic_order": "antiferromagnetic"}, "notes_on_the_results": {"notes": ["The remaining notes are on the crystal's structure and ground state.", "The spins lie 7.6 Å or more apart and hardly couple, so they would be paramagnetic at all but the lowest temperatures."]}, "run_times": {"this_property": ["Our DFT code, r²SCAN+U+rVV10 single point with Bader charges (20 atoms, 64 k-points, spin-polarised): 53 s on 16 vCPUs (Intel Xeon)."]}}